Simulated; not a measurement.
{"material": "MgNi2In", "structure_type": "space group Fm-3m", "space_group": "Fm-3m (225)", "method": "Plane-wave PAW DFT, on a perfect, fully ordered crystal. r²SCAN, PBEsol and RPBE each relaxed it at 0 K within its space group, and searched its primitive cell for a lower electronic or magnetic state. Each keeps its own lattice. The main method is r²SCAN, whose lattice and moments any further method takes, with no such search. Spin–orbit coupling is left out unless it's named. The linearised Boltzmann equation was solved with harmonic phonons and their couplings from density-functional perturbation theory. It leaves out thermal expansion, anharmonicity, defects, and scattering by other electrons or by spins. A mean resistivity is that of the mean conductivity. A mean free path is the Fermi surface's ρλ over the resistivity, unless it's weighted by the current.", "lab_check": "This method missed its lab check. At room temperature the main method differed from the measured phonon-limited resistivities of 10 compounds by a factor of 1.6 on average (7 too low). Studies of one compound can differ by 70%. It differed from 16 less certain values, most of which include defects' resistance, by a factor of 1.9 on average (15 too low).", "conventional_cell_by_method": {"r²SCAN": {"a_A": 6.1188}, "PBEsol": {"a_A": 6.0974}, "RPBE": {"a_A": 6.2607}}, "primitive_cell_in_r²SCAN": {"vectors_A": [[0.0, 3.0594, 3.0594], [3.0594, 0.0, 3.0594], [3.0594, 3.0594, 0.0]], "fractional_sites": [["Mg", 0.0, 0.0, 0.0], ["Ni", 0.25, 0.25, 0.25], ["Ni", 0.75, 0.75, 0.75], ["In", 0.5, 0.5, 0.5]]}, "by_method": {"r²SCAN": {"resistivity_uohm_cm": {"295 K": 6.36, "373 K": 8.18, "673 K": 15.0}, "at_295_K": {"mean_free_path_nm": 11.9, "current_weighted_mean_free_path_nm": 15.9}, "on_the_0_K_Fermi_surface": {"electron_phonon_coupling": 0.254, "transport_coupling": 0.276, "log_mean_phonon_meV": 11.9, "squared_plasma_energy_eV2": 43.8}}, "PBEsol": {"resistivity_uohm_cm": {"295 K": 6.11, "373 K": 7.84, "673 K": 14.5}, "at_295_K": {"mean_free_path_nm": 12.3, "current_weighted_mean_free_path_nm": 15.9}, "on_the_0_K_Fermi_surface": {"electron_phonon_coupling": 0.242, "transport_coupling": 0.263, "log_mean_phonon_meV": 12.0, "squared_plasma_energy_eV2": 43.7}}, "RPBE": {"resistivity_uohm_cm": {"295 K": 7.11, "373 K": 9.13, "673 K": 16.8}, "at_295_K": {"mean_free_path_nm": 11.1, "current_weighted_mean_free_path_nm": 14.4}, "on_the_0_K_Fermi_surface": {"electron_phonon_coupling": 0.254, "transport_coupling": 0.272, "log_mean_phonon_meV": 11.2, "squared_plasma_energy_eV2": 39.3}}, "r²SCAN with spin–orbit coupling": {"resistivity_uohm_cm": {"295 K": 6.62, "373 K": 8.48, "673 K": 15.5}, "at_295_K": {"mean_free_path_nm": 11.6, "current_weighted_mean_free_path_nm": 15.4}, "on_the_0_K_Fermi_surface": {"electron_phonon_coupling": 0.255, "transport_coupling": 0.279, "log_mean_phonon_meV": 11.9, "squared_plasma_energy_eV2": 42.6}}}, "mean_resistivity_at_295_K": {"range_across_methods_as_percent_of_their_mean": 15.0, "over_copper's_in_the_same_functional": {"r²SCAN": 3.84, "PBEsol": 3.77, "RPBE": 3.81, "r²SCAN with spin–orbit coupling": 3.99}}, "convergence_in_r²SCAN_at_295_K": {"meshes": {"electrons": [16, 16, 16], "phonons": [4, 4, 4], "scattering": [16, 16, 16]}, "compared_with": "only a scattering mesh of half the divisions", "largest_change_of_the_resistivity_along_an_axis_percent": -0.2}, "run_times": ["r²SCAN relaxation of the crystal, with a search for lower electronic states, in the DFT code (4 atoms): 42 s on 32 vCPUs (Intel Xeon).", "PBEsol relaxation of the crystal, with a search for lower electronic states, in the DFT code (4 atoms): 29 s on 32 vCPUs (Intel Xeon).", "RPBE relaxation of the crystal, with a search for lower electronic states, in the DFT code (4 atoms): 17 s on 32 vCPUs (AMD EPYC).", "r²SCAN phonons and phonon-limited resistivity, in the DFT code, 2 runs (4 atoms): 427 to 521 s each on 32 vCPUs (Intel Xeon).", "PBEsol phonons and phonon-limited resistivity, in the DFT code, 2 runs (4 atoms): 146 to 261 s each on 32 vCPUs (AMD EPYC).", "RPBE phonons and phonon-limited resistivity, in the DFT code, 2 runs (4 atoms): 468 to 474 s each on 32 vCPUs (Intel Xeon).", "r²SCAN with spin–orbit coupling phonons and phonon-limited resistivity, in the DFT code, 2 runs (4 atoms): 855 to 2,790 s each on 32 vCPUs (AMD EPYC, Intel Xeon)."]}